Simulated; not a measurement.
{"formula": "PbHoInBr6", "space_group": "P-31c", "property": "relaxed structure and formation energy", "method": {"name": "r²SCAN+rVV10", "program": "Our DFT code, and our DFT code for spin–orbit coupling"}, "notes": ["A learned potential took the relaxation's first steps, and DFT finished it. No distortion of lower symmetry was looked for, except any that an order of spins or orbitals brings, so the crystal may be unstable against one.", "The values with spin–orbit coupling rest on a further run, with no atom moved. All the others leave it out. In our tests on four compounds of Pb, formation energies lay 0.12 eV per atom below measured enthalpies on average without the coupling, and 0.03 below with it.", "The hull is built from a list of measured and predicted phases of these elements, in the same method. Most of those were relaxed by a learned potential and then loosely by DFT, which in a few left the potential's cell as it was.", "Through its 6 Br, Pb shares edges with 3 Ho, and corners with 6 In. Through its 6 Br, Ho shares edges with 3 Pb, and corners with 6 In. Through its 6 Br, In shares corners with 6 Pb and 6 Ho.", "Our list of phases has no other structure of this formula, so none was compared.", "Ho is calculated as trivalent, with its 4f electrons held in the core, so their moment and levels are left out. Its PAW file is pslibrary's, regenerated with an added f projector that was set by agreement with VASP.", "The gap in r²SCAN+rVV10 is usually too narrow, but the 4f levels that are left out, above all Pr's and Tb's, can really lie inside a wide gap, and make the real one narrower still.", "With spin–orbit coupling a gap in r²SCAN+rVV10 is usually too narrow, so it needn't be nearer the real one than the gap without."], "structure": {"cell": {"a": 7.524, "c": 13.342}, "sites": [["Pb", "2c", "1/3", "2/3", 0.25], ["Ho", "2d", "2/3", "1/3", 0.25], ["In", "2b", 0, 0, 0], ["Br", "12i", 0.024, 0.3772, 0.6281]], "relaxed_in": "r²SCAN+rVV10", "before_relaxation": {"source": "a calculated one from the Alexandria database", "space_group": "P-31c", "cell": {"a": 7.607, "c": 14.155}, "sites": [["Pb", "2c", "1/3", "2/3", 0.25], ["Ho", "2d", "2/3", "1/3", 0.25], ["In", "2b", 0, 0, 0], ["Br", "12i", 0.0249, 0.3759, 0.6344]]}}, "values": {"formation_energy_eV_per_atom": -1.431, "energy_above_hull_meV_per_atom": 33, "band_gap_eV": 3.33, "gap_is_direct": true, "least_direct_gap_eV": 3.33, "density_g_per_cm3": 4.91, "volume_Å3_per_atom": 36.34, "magnetic_order_without_4f_moments": "none", "formation_energy_with_spin_orbit_eV_per_atom": -1.396, "band_gap_with_spin_orbit_eV": 2.63, "least_direct_gap_with_spin_orbit_eV": 2.65, "dimensions_of_bonding": 3, "is_polar": false, "nearest_neighbours_Å": {"Ho–Br": 2.78, "Pb–Br": 3.02, "In–Br": 3.24}, "neighbours": {"Pb": "6 Br at 3.02 Å [PbBr₆ octahedron, angles 79 to 95°]", "Ho": "6 Br at 2.78 Å [HoBr₆ octahedron, angles 87 to 95°]", "In": "6 Br at 3.24 Å [InBr₆ octahedron, angles 85 to 95°]", "Br": "1 Ho at 2.78 Å, 1 Pb at 3.02 Å and 1 In at 3.24 Å"}, "lowest_mixture_of_other_formulas": [{"formula": "HoBr3", "space_group": "C2/m", "share_of_atoms": 0.444, "formation_energy_eV_per_atom": -2.124, "structure_is_by_analogy": true}, {"formula": "Pb2InBr5", "space_group": "P2_1/c", "share_of_atoms": 0.444, "formation_energy_eV_per_atom": -0.985, "structure_is_by_analogy": true}, {"formula": "InBr", "space_group": "Cmcm", "share_of_atoms": 0.111, "formation_energy_eV_per_atom": -0.741, "structure_is_from": "the Materials Project"}], "energy_above_that_mixture_meV_per_atom": 33}, "notes_on_the_results": {"notes": ["The formation energy is relative to fcc Pb, hcp Ho (with weak ferromagnetic 5d moments in r²SCAN+rVV10; another order or stacking of that metal may lie slightly lower), fcc In and solid Br₂.", "Formation energies here have false steps from one lanthanide to the next. The energy above the hull mostly cancels these steps. These calculations overstate the lanthanides' contraction. In our r²SCAN tests against measured cells, insulators' volumes were typically 2% too large with Pr or Nd and 1 to 2% too small with Dy to Tm, against 0.5% too large with Y, La or Lu.", "No moments survive from a start with parallel spins.", "The band gap is direct, at Γ.", "The earlier builds can't add it with PAW files that hold 4f electrons in the core. The two runs' gaps are 2.63 eV with the coupling and 3.33 eV without it, and the gap that is given adds that change to the ground state's own."], "on_the_method": {"known_error": "On compounds with a large volume per atom in our tests, it missed measured formation enthalpies by 0.06 eV per atom and volumes by 1.7% on average. Its competing phases and elements may have used any of our builds. Put on one zero, their energies agreed within 0.13 meV per atom in nine of ten, but about one magnetic run in fifty ended in another state."}}, "run_times": {"relaxation_and_ground_state": ["The learned potential PET-OMat, first guess at the structure, which DFT may not use (18 atoms): 10 s on 4 vCPUs (Intel Xeon).", "Our DFT code, r²SCAN+rVV10 single point (18 atoms, 18 k-points, spin-polarised): 40 s on 4 vCPUs (Intel Xeon).", "Our DFT code, r²SCAN+rVV10 relaxation, 2 runs (18 atoms): 13 s (75 k-points, 2 steps) and 22 s (18 k-points, 6 steps) on 16 vCPUs (Intel Xeon).", "Our DFT code, r²SCAN+rVV10 single point with band energies (18 atoms, 18 k-points, bands at 28 k-points): 21 s on 16 vCPUs (Intel Xeon).", "Our DFT code, r²SCAN+rVV10 single point with band energies, 2 runs (18 atoms, 18 k-points): 24 s (bands at 6 k-points) and 28 s (bands at 9 k-points) on 4 vCPUs (Intel Xeon).", "Our DFT code, r²SCAN+rVV10 single point with band energies (18 atoms, 12 k-points, bands at 8 k-points): 11 s on 16 vCPUs (Intel Xeon).", "Our DFT code, r²SCAN+rVV10+SOC single point with band energies (18 atoms, 12 k-points, bands at 8 k-points, with a search for the band edges over many further k-points): 71 s on 16 vCPUs (Intel Xeon).", "Together these used 44 vCPU-minutes."]}}